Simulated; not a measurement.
{"subject": "Segregation of P in place of Al to the coincidence interface of RuAl(110) with Si-terminated 3C-SiC(111)", "series": ["Guests in place of Al at the coincidence interface of RuAl(110) with Si-terminated 3C-SiC(111), in which the guest changes", "P in place of Al at the interfaces of RuAl (CsCl type), in which the other material or the faces that meet changes"], "method": "Plane-wave PAW r²SCAN, at a cutoff of 450 eV, with no spin–orbit coupling, zero-point energy or entropy. The periodic cell has 316 sites and one guest for every 1.64 nm² of the interface, 12.3 Å from its images. Its size is fixed, and its second interface, whose atoms are held, is 12.6 Å away across the RuAl. The learned potential PET-MAD proposed forms at the interface from 101 starts. r²SCAN relaxed 8 of those forms, mostly the likeliest to be lowest. The perfect crystal, in a cell of 128 sites, was searched likewise. Throughout, the perfect crystal included, the guest replaces one Al atom. It may prefer another sort of site, which isn't compared here. A guest beside a vacancy wasn't tried, and a large one may lie lower there. Nor was it tried on the sites of the SiC or inside that, where it may lie lower. Relaxations ran to 0.015 eV/Å, looser than the program's default, on 3 k-points with a Gaussian smearing of 0.25 eV. Each energy is a single point on 15 k-points, at a smearing of 0.15 eV, with a search for lower electronic states, extrapolated to no smearing. In those the program solves a few k-points and interpolates to the rest, which isn't its default, and the search's trials take a coarser mesh. The other cells' meshes are about as dense. The other methods are such single points on r²SCAN's lowest structures, scaled to their own volume of RuAl: PBEsol (390 eV, lengths × 0.9975) and RPBE (390 eV, lengths × 1.0131). Neighbours are an element's atoms up to 1.25 times as far as its nearest. A segregation energy is a form's energy less that of the guest's lowest form in the perfect crystal, so a negative one means that the interface binds it. Whether the guest would dissolve or precipitate isn't tested.", "known_errors": "In our tests on 6 cases at interfaces, twice the area moved the lowest segregation energy by 0.04 eV on average (8% of the mean size, and at most 0.11 eV), and the change in the work of separation by 0.07 eV on average (8% of the mean size, and at most 0.18 eV). Harder searches on other potentials found a form over 0.05 eV lower, in the bulk or at the interface, in none of 20 random cases, and on the faces in 4 of 20. None of those tests had a compound wire or SiO2. ", "lab_check": "Too few measurements could be compared to pass or fail our segregation energies at interfaces. Against the only one, a loosely measured enthalpy at Al's interface with Al₂O₃, r²SCAN bound the guest too weakly, by 57% of the measured size.", "clean_interface": {"method": "r²SCAN", "surface_cells_of_wire_and_partner": [13, 20], "angle_between_their_shortest_lattice_vectors_deg": 16.1, "wire_strain_percent": 0, "partner_principal_strains_percent": [0.8, -1.3], "wire_thickness_A": 12.6, "partner_thickness_A": 10.4, "wire_atoms_in_a_full_layer": 26, "wire_atoms_added_at_the_interface": 0, "wires_outer_layers": [{"atoms": 26, "spacing_from_the_partners_first_layer_A": 2.27}], "pairs_across_the_interface": {"Al-C": {"shortest_A": 3.01}, "Al-Si": {"shortest_A": 2.57, "within_2.78_A": {"pairs_per_nm2": 5.5, "mean_A": 2.66}}, "Ru-C": {"shortest_A": 2.39, "within_2.66_A": {"pairs_per_nm2": 2.4, "mean_A": 2.45}}, "Ru-Si": {"shortest_A": 2.36, "within_3.08_A": {"pairs_per_nm2": 14.7, "mean_A": 2.55}}}, "work_of_separation_J_m2": 3.78, "work_of_parting_one_layer_within_the_wire_J_m2": 4.19, "found_by": "learned potentials' searches over translations and the number of the wire's formula units, with the lowest forms relaxed in r²SCAN. The orientation and termination were chosen, and the interface was kept sharp."}, "doubts": ["Some of these results are doubtful; see the notes after them."], "in_the_perfect_crystal": [{"form": "in place of Al", "r²SCAN": {"site_without_the_guest": {"neighbours": "8 Ru at a mean 2.58 Å and 6 Al at a mean 2.98 Å", "Voronoi_volume_A3": 13.3}, "guest_to_neighbours_A": {"Ru": [2.48, 2.48, 2.48, 2.48, 2.48, 2.48, 2.48, 2.48], "Al": [3.07, 3.07, 3.07, 3.07, 3.07, 3.07]}, "guest_Voronoi_volume_A3": 12.3, "largest_move_of_the_host_A": 0.1, "guest_Bader_charge_e": -0.27}}], "at_the_interface": [{"form": "in place of Al, 1.4 Å from the plane", "such_places_per_nm2": 0.61, "r²SCAN": {"site_without_the_guest": {"neighbours": "6 Ru at a mean 2.52 Å, 1 Si at a mean 2.57 Å and 4 Al at a mean 2.92 Å", "Voronoi_volume_A3": 13.6}, "guest_to_neighbours_A": {"Ru": [2.37, 2.42, 2.42, 2.47, 2.48, 2.54], "Si": [2.46], "Al": [2.94, 3.01, 3.02, 3.09]}, "guest_Voronoi_volume_A3": 13.0, "largest_move_of_the_host_A": 0.15, "guest_Bader_charge_e": -0.63, "segregation_energy_eV": -0.52}}, {"form": "in place of Al, 1.3 Å from the plane", "such_places_per_nm2": 0.61, "r²SCAN": {"site_without_the_guest": {"neighbours": "6 Ru at a mean 2.55 Å, 3 Si at a mean 3.08 Å, 4 Al at a mean 2.94 Å and 3 C at a mean 3.65 Å", "Voronoi_volume_A3": 14.1}, "guest_to_neighbours_A": {"Ru": [2.32, 2.37, 2.39, 2.41, 2.43, 2.58], "Al": [2.81, 2.93, 2.97, 3.2], "Si": [2.84, 3.34, 3.45]}, "guest_Voronoi_volume_A3": 13.2, "largest_move_of_the_host_A": 0.18, "guest_Bader_charge_e": -0.32, "segregation_energy_eV": -0.28}}, {"form": "in place of Al, 1.3 Å from the plane", "such_places_per_nm2": 0.61, "r²SCAN": {"site_without_the_guest": {"neighbours": "6 Ru at a mean 2.55 Å, 4 Al at a mean 2.94 Å, 3 Si at a mean 3.06 Å and 3 C at a mean 3.56 Å", "Voronoi_volume_A3": 14.1}, "guest_to_neighbours_A": {"Ru": [2.29, 2.32, 2.39, 2.44, 2.48, 2.53], "Al": [2.73, 2.87, 3.04, 3.24], "Si": [3.01, 3.16, 3.51]}, "guest_Voronoi_volume_A3": 13.0, "largest_move_of_the_host_A": 0.2, "guest_Bader_charge_e": -0.34, "segregation_energy_eV": -0.25}}, {"form": "in place of Al, 1.3 Å from the plane", "such_places_per_nm2": 0.61, "r²SCAN": {"site_without_the_guest": {"neighbours": "6 Ru at a mean 2.56 Å, 4 Al at a mean 2.89 Å, 3 Si at a mean 3.01 Å and 3 C at a mean 3.57 Å", "Voronoi_volume_A3": 14.1}, "guest_to_neighbours_A": {"Ru": [2.32, 2.32, 2.36, 2.36, 2.41, 2.75], "Al": [2.75, 2.82, 3.03, 3.1], "Si": [3.03, 3.22, 3.25]}, "guest_Voronoi_volume_A3": 13.2, "largest_move_of_the_host_A": 0.26, "guest_Bader_charge_e": -0.27, "segregation_energy_eV": -0.18}}, {"form": "in place of Al, 1.3 Å from the plane", "such_places_per_nm2": 0.61, "r²SCAN": {"site_without_the_guest": {"neighbours": "6 Ru at a mean 2.56 Å, 1 Si at a mean 2.63 Å, 4 Al at a mean 2.90 Å and 3 C at a mean 3.65 Å", "Voronoi_volume_A3": 14.1}, "guest_to_neighbours_A": {"Ru": [2.34, 2.37, 2.4, 2.43, 2.51, 2.53], "Si": [2.68], "Al": [2.86, 2.88, 2.98, 3.06]}, "guest_Voronoi_volume_A3": 13.0, "largest_move_of_the_host_A": 0.24, "guest_Bader_charge_e": -0.4, "segregation_energy_eV": -0.14}}, {"form": "in place of Al, 1.3 Å from the plane", "such_places_per_nm2": 0.61, "r²SCAN": {"site_without_the_guest": {"neighbours": "6 Ru at a mean 2.56 Å, 1 Si at a mean 2.61 Å and 4 Al at a mean 2.96 Å", "Voronoi_volume_A3": 14.0}, "guest_to_neighbours_A": {"Ru": [2.29, 2.31, 2.42, 2.48, 2.49, 2.52], "Si": [2.68], "Al": [2.82, 2.84, 3.1, 3.29]}, "guest_Voronoi_volume_A3": 12.7, "largest_move_of_the_host_A": 0.28, "guest_Bader_charge_e": -0.39, "segregation_energy_eV": -0.09}}, {"form": "in place of Al, 3.4 Å from the plane (the tightest site)", "such_places_per_nm2": 0.61, "r²SCAN": {"site_without_the_guest": {"neighbours": "8 Ru at a mean 2.57 Å and 6 Al at a mean 2.97 Å", "Voronoi_volume_A3": 13.1}, "guest_to_neighbours_A": {"Ru": [2.42, 2.43, 2.47, 2.49, 2.5, 2.5, 2.51, 2.53], "Al": [3.02, 3.03, 3.03, 3.04, 3.06, 3.1]}, "guest_Voronoi_volume_A3": 12.2, "largest_move_of_the_host_A": 0.11, "guest_Bader_charge_e": -0.28, "segregation_energy_eV": 0.02}}, {"form": "in place of Al, 1.3 Å from the plane (the roomiest site)", "such_places_per_nm2": 0.61, "r²SCAN": {"site_without_the_guest": {"neighbours": "6 Ru at a mean 2.61 Å, 2 Si at a mean 2.88 Å, 4 Al at a mean 2.89 Å and 3 C at a mean 3.65 Å", "Voronoi_volume_A3": 14.5}, "guest_to_neighbours_A": {"Ru": [2.31, 2.32, 2.4, 2.44, 2.48], "Si": [2.71], "Al": [2.76, 2.86, 2.98, 3.09]}, "guest_Voronoi_volume_A3": 13.6, "largest_move_of_the_host_A": 0.31, "guest_Bader_charge_e": -0.39, "segregation_energy_eV": 0.28}}], "lowest_form": {"segregation_energy_eV": {"r²SCAN": -0.52, "PBEsol": -0.46, "RPBE": -0.47}, "agreement": "The methods agree on the sign. In r²SCAN, PBEsol and RPBE the interface binds the guest. They span 0.06 eV, or 12% of the largest."}, "cohesion": {"method": "The cell is parted between its two materials by 13 Å of vacuum, with a dipole correction, and relaxed. The change in the work of separation is the guest's energy on the faces less that in its lowest form at the interface (Rice and Wang's measure), so a positive one strengthens it and a negative one embrittles it. This is ideal brittle parting, with no plasticity, and it matters only as far as the guest gathers there. r²SCAN relaxed 3 of the potential's forms on the faces. The two materials stay joined at the cell's second interface.", "lab_check": "This sort missed its lab check, of the sign of a guest's effect on adhesion. With the guest in the lowest form that counted on either face, r²SCAN (in some cases r²SCAN+rVV10) had the right sign in 12 of 13 cases where it lowers a measured adhesion, and in 6 of 11 where it raises one (3 of 11 before we found values on oxides' faces unsound, and stopped counting them). With the guest kept on the wire's face those were 9 of 13 and 9 of 11. Most of the measurements are loose, and a bare face can be far more reactive than a real one.", "doubts": ["Some of these results are doubtful; see the notes after them."], "with_the_guest_on_the_face_of_the_wire": {"form": "in place of Al, 0.2 Å beneath the outermost plane of the face of RuAl", "r²SCAN": {"site_without_the_guest": {"neighbours": "6 Ru at a mean 2.58 Å and 4 Al at a mean 2.97 Å"}, "guest_to_neighbours_A": {"Ru": [2.38, 2.39, 2.43, 2.43, 2.43, 2.43], "Al": [2.89, 2.89, 3.11, 3.13]}, "largest_move_of_the_host_A": 0.17, "guest_Bader_charge_e": -0.33, "change_in_work_function_eV": -0.03, "segregation_energy_eV": -0.68}, "change_in_work_of_separation_eV_per_guest": {"r²SCAN": -0.16, "PBEsol": -0.1, "RPBE": -0.2}, "at_this_coverage": {"r²SCAN": {"J_m2": -0.02, "percent_of_the_clean_work": -0.4}}, "agreement": "The methods agree on the sign. In r²SCAN, PBEsol and RPBE it lowers the work of separation of the interface. They span 0.10 eV, or 50% of the largest."}, "with_the_guest_on_the_face_of_the_other_material": {"form": "1.7 Å beyond the outermost plane of the face of SiC, with one Al site left empty on the other face", "r²SCAN": {"site_without_the_guest": {"neighbours": "6 Ru at a mean 2.58 Å and 4 Al at a mean 2.97 Å"}, "guest_to_neighbours_A": {"Si": [2.39, 2.41, 2.42], "C": [2.73]}, "largest_move_of_the_host_A": 0.35, "guest_Bader_charge_e": -0.94, "change_in_work_function_eV": 0.05, "segregation_energy_eV": 1.25}, "change_in_work_of_separation_eV_per_guest": {"r²SCAN": 1.78, "PBEsol": 2.0, "RPBE": 1.45}, "at_this_coverage": {"r²SCAN": {"J_m2": 0.17, "percent_of_the_clean_work": 4.6}}, "agreement": "The methods agree on the sign. In r²SCAN, PBEsol and RPBE it raises the work of this parting, which isn't the easiest. They span 0.55 eV, or 28% of the largest."}, "notes_on_the_results": {"doubts": ["In r²SCAN, PBEsol and RPBE, on the faces, the cell without the guest is magnetic, and the guest can change its moments."]}}, "structure": {"about": "The lowest form at the interface, relaxed in r²SCAN, in Å, from the guest outwards. The interface is normal to z.", "cell": [[-8.948, 8.436, 0.0], [-5.965, -12.655, 0.0], [-0.541, -0.177, 22.971]], "atoms": "P 0.00 0.00 0.00; Ru -1.39 0.03 -1.92; Ru 1.51 -0.01 -1.90; Ru -1.24 -2.08 0.11; Si -0.11 -0.05 2.46; Ru -1.34 2.07 0.13; Ru 1.37 2.06 0.16; Ru 1.48 -2.06 0.13; Al -2.94 0.06 0.03; Al 0.09 2.16 -2.09; Al 0.04 -2.15 -2.12; Al 3.09 -0.08 0.03; C 1.13 1.23 3.08; C -1.85 0.36 3.03; C 0.42 -1.70 3.11; Si 0.70 2.93 2.37; Si 2.16 -2.10 2.39; Si -2.28 2.06 2.34; Si -0.88 -2.89 2.41; Si 2.86 0.86 2.45; Al -2.88 -2.08 -1.96; Si -3.13 -0.97 2.41; Al 0.08 0.01 -4.08; Al -2.91 2.15 -1.92; Al 3.01 2.09 -1.91; Al 3.05 -2.11 -1.95; Al 0.03 -4.32 0.08; Al 0.14 4.32 0.00; C -1.06 3.38 3.00; C 3.38 -0.84 3.09; Ru -4.38 0.04 -1.97; Ru -4.29 -2.14 0.33; Ru -1.44 2.12 -4.09; Ru -1.44 -2.09 -4.11; C -2.58 -2.57 3.18; Ru 1.58 -2.11 -4.08; Ru 1.58 2.12 -4.09; Ru -1.39 -4.23 -2.04; Ru -1.39 4.24 -2.03; Ru 4.37 2.15 0.62; Ru 1.56 -4.25 -1.95; Ru -4.32 2.32 0.57; Ru 4.55 0.05 -1.94; Ru 1.56 4.23 -2.06; Al -2.90 0.02 -4.10; Al -2.81 -4.18 -0.01; Ru 4.58 -2.13 0.18; Al 3.04 0.00 -4.05; Al -2.78 4.30 -0.01; Al 2.99 -4.17 0.06; Al 2.93 4.21 -0.01; Si 1.15 1.23 4.98; Si -1.83 0.37 4.94; Si 0.42 -1.71 4.99; C 4.17 2.09 3.00; C 1.92 4.19 3.08; C -0.36 -4.60 3.08; C 2.66 -3.79 3.08; C -4.04 2.50 2.96; Si 1.36 -4.99 2.50; C -4.84 -0.46 3.09; Si 5.09 -1.34 2.39; Al -5.79 -0.01 0.02; C -0.59 1.65 5.57; Si 3.67 3.81 2.48; C 1.67 -0.45 5.62; Si -1.55 5.14 2.42; Al 0.08 -4.21 -4.13; Si -3.86 -3.74 2.45; C -1.32 -1.30 5.61; Al 0.08 4.24 -4.14; Si -5.32 1.22 2.46; Al 6.03 -0.01 0.09; Si -1.07 3.35 4.92; Si 3.39 -0.86 4.97; Si -2.57 -2.56 5.01; Ru -4.41 -2.07 -4.05; Ru -1.39 0.01 -6.19; Ru -4.40 2.12 -4.05; Ru -4.39 -4.17 -2.00; Ru -4.40 4.20 -1.95; Ru 1.58 0.01 -6.20; Ru 4.56 -2.09 -4.03; Ru 4.54 2.12 -4.05; Ru 4.51 4.19 -2.00; Ru -1.50 -6.33 0.06; Al -5.88 -2.07 -1.88; Ru -1.35 6.37 0.26; Si 1.41 5.90 2.42; Si 4.39 -4.18 2.41; Si -1.59 -5.87 2.37; Al 0.08 -2.10 -6.19; Al 0.08 2.13 -6.19; Al -2.91 -4.20 -4.12; C 2.43 2.49 5.57; Ru 1.62 6.37 0.09; Al -2.92 4.24 -4.09; Si 5.94 1.61 2.41; Si -5.92 -1.81 2.33; Al 3.07 -4.21 -4.08; C 0.93 -3.41 5.61; Al 0.09 -6.35 -1.96; C -3.56 0.80 5.56; Al 3.06 4.24 -4.14; Al 6.03 2.14 -1.90; Al 0.07 6.39 -1.96; Ru 1.60 -6.51 0.65; Si 1.91 4.19 4.96; Si 4.16 2.07 4.95; Si 2.66 -3.81 4.97; Si -0.35 -4.63 4.97; Si -4.05 2.49 4.92; Si -4.82 -0.47 4.96; C -0.28 6.27 3.21; C 6.36 -0.07 3.07; C -3.31 -5.47 3.07; C -3.30 5.45 3.11; Al -5.90 0.02 -4.08; Al -2.92 2.12 -6.20; Al -2.93 -2.08 -6.22; Al 3.08 -2.11 -6.16; Al 3.05 2.14 -6.19; Al -2.87 6.36 -1.92; C 0.18 4.58 5.62; Al -2.92 -6.31 -2.07; Al 3.07 -6.31 -1.86; C -2.82 3.74 5.56; C 4.65 0.38 5.59; C -5.60 -3.48 3.11; C 3.90 -2.56 5.60; Al 6.04 0.03 -4.08; C -2.06 -4.25 5.63; C -4.32 -2.15 5.60; Ru -4.41 0.02 -6.19; C 1.90 -6.73 3.01; Ru 4.52 0.01 -6.16; Ru -1.43 4.24 -6.20; Ru -1.41 -4.20 -6.24; Ru 1.58 -4.21 -6.21; Ru -1.40 -6.32 -4.10; Ru 1.58 -6.32 -4.04; Si -0.58 1.64 7.47; Ru -1.42 6.36 -4.05; Ru 1.57 4.25 -6.23; Si 1.67 -0.45 7.51; Si -1.31 -1.29 7.49; Ru 1.55 6.36 -4.11; Si -0.31 6.28 5.03; Si -3.31 5.45 4.98; C -0.07 -0.03 8.10; Si -3.31 -5.50 4.97; Si -5.56 -3.44 4.98; Si 2.42 2.48 7.48; C -1.07 -7.58 3.09; Si -0.87 7.85 2.44; Al 0.13 0.02 -8.29; Si 0.93 -3.41 7.50; Si -3.56 0.79 7.47; Si 0.63 -8.00 2.45; Al -0.03 -8.42 -0.04; C 3.16 5.45 5.59; C 5.41 3.33 5.54; C 3.16 -5.52 5.56; C 0.17 -6.34 5.58; Al 0.06 8.51 0.03; C -6.56 -0.03 5.55; Si 1.89 -6.77 4.96; C 0.68 2.88 8.12; C -2.32 2.06 8.09; C 2.17 -2.16 8.12; Ru -1.41 2.13 -8.30; Ru -4.39 -4.18 -6.22; Al -2.86 0.03 -8.20; C 2.94 0.80 8.14; C -0.80 -2.99 8.12; Ru 1.59 -2.12 -8.29; C -3.05 -0.91 8.11; Ru -1.39 -2.09 -8.34; Ru 1.55 2.16 -8.31; Ru 4.55 -4.21 -6.20; Ru 1.58 -8.41 -1.93; Al -5.88 -2.08 -6.18; Si 0.18 4.58 7.50; Si -2.81 3.75 7.47; Ru 4.56 4.25 -6.24; Ru 7.54 2.14 -4.05; Si 3.90 -2.56 7.49; Si 4.66 0.37 7.50; Al 0.09 -6.30 -6.20; Ru -1.43 8.52 -1.95; Al 3.03 0.03 -8.33; Si -2.06 -4.25 7.51; Al 6.04 2.12 -6.16; Al 0.07 6.36 -6.20; Si -4.30 -2.16 7.48; C -2.06 6.70 5.62; Si -1.08 -7.61 4.97; Al -2.91 6.35 -6.16; Al 0.05 4.27 -8.29; Al 0.06 -4.20 -8.35; Al 3.06 -6.31 -6.20; Al 0.07 -8.42 -4.09; Al 3.07 6.36 -6.22; Al 0.07 8.47 -4.10; C 0.93 7.55 5.63; C 3.68 3.74 8.09; C -1.57 4.99 8.11; Ru 4.53 2.13 -8.27; Ru -4.40 2.10 -8.36; Ru 4.54 -2.11 -8.29; Ru -4.42 -2.04 -8.38; C 1.42 -5.11 8.13; C 5.16 -1.33 8.12; C -5.29 1.20 8.09; C -3.79 -3.85 8.12; Al -2.91 4.23 -8.30; Al -2.89 -4.19 -8.34; Si 3.16 5.45 7.48; Si 5.41 3.32 7.45; Al 3.09 -4.22 -8.31; Si 3.16 -5.54 7.48; Si 0.17 -6.37 7.48; Al 3.08 4.25 -8.37; Si -6.55 -0.05 7.46; Si -0.08 -0.02 10.00; Si -2.57 8.38 4.96; C 1.44 5.85 8.11; Al 5.97 0.01 -8.21; C 5.90 1.64 8.10; Al -5.97 0.04 -8.24; C -4.56 4.17 8.09; C -1.55 -5.95 8.12; C 1.20 -9.72 2.93; C -6.04 -1.74 8.07; Si -2.05 6.70 7.50; Ru -1.41 0.10 -10.35; Si 0.68 2.86 10.03; Si 2.16 -2.14 10.00; Si -2.33 2.06 9.99; Si -0.79 -2.97 10.01; Si 2.93 0.78 10.05; Al 0.17 -2.02 -10.32; Si -3.05 -0.89 10.03; Ru 1.55 -6.28 -8.34; Ru 1.47 -10.45 0.44; Ru 1.54 -8.42 -6.19; Ru -1.40 -6.30 -8.36; Ru -1.42 6.38 -8.31; Ru -1.41 8.47 -6.18; Ru 1.51 0.05 -10.47; Al 0.05 2.17 -10.37; Ru 1.58 6.35 -8.34; Si 0.93 7.55 7.50; C -1.81 0.38 10.57; C 1.21 1.18 10.64; C 0.44 -1.69 10.66; Al 3.11 -2.09 -10.28; Al 3.02 2.10 -10.31; Al -2.82 -2.10 -10.38; Si 1.18 -9.76 4.90; Al -2.92 2.12 -10.38; Ru -4.36 -0.09 -10.28; C -1.07 3.26 10.63; C 3.45 -0.93 10.61; C -1.33 9.66 5.57; C -2.53 -2.63 10.64; Si 3.67 3.76 9.99; Si -1.53 4.98 10.03; Ru -1.36 4.26 -10.41; Ru 4.51 -0.01 -10.43; Si 5.18 -1.32 10.03; Si -5.29 1.17 10.00; Si -3.81 -3.84 10.01; C -0.80 7.97 8.09; Si 1.44 -5.18 10.05; Ru 7.53 2.10 -8.29; C 0.67 -8.06 8.08; Ru 1.62 4.27 -10.49; Ru 1.54 -4.19 -10.55; C 1.94 4.15 10.57; Ru -1.35 -4.15 -10.67; C -4.77 -0.51 10.59; C -0.33 -4.68 10.66; C -4.09 2.47 10.63; C 2.63 -3.85 10.69; Si 1.42 5.85 10.01; C 4.21 2.08 10.74; Si -4.54 4.16 9.98; Si 5.94 1.62 10.00; Si -1.56 -5.97 10.01; Si -6.02 -1.72 9.95; Al 0.12 8.46 -8.29; Al 0.10 -8.42 -8.36; Ru -4.41 -4.12 -10.43; Al 6.00 2.14 -10.28; Al 0.08 6.40 -10.36; Al 0.06 -6.40 -10.38; Ru 4.60 4.14 -10.53; Al -5.98 -2.19 -10.44; Ru 4.56 -4.26 -10.56; Si -1.32 9.65 7.46; C -0.29 6.27 10.56; C -3.28 5.37 10.68; Al -2.93 6.31 -10.30; C -5.53 -3.41 10.60; C -3.28 -5.53 10.68; Al 3.00 -6.30 -10.35; Al 3.11 6.38 -10.34; C 1.93 -6.89 10.62; Si -0.80 7.97 10.00; Si 0.67 -8.11 9.98; C -1.04 -7.63 10.63; Ru -1.58 8.46 -10.30; Ru 1.70 -8.45 -10.48; C -2.51 8.37 10.58; C 1.21 -9.78 10.59"}, "notes_on_the_results": {"doubts": ["In r²SCAN, at the interface, the cell without the guest is magnetic, which may be an artefact."]}, "run_times": ["relaxations with the learned potential PET-MAD, which propose the guest's sites, 3 runs (128 to 316 atoms): 54 to 523 s each on 16 vCPUs (AMD EPYC, Intel Xeon).", "r²SCAN relaxation, 2 runs (128 atoms): 93 to 132 s each on 8 vCPUs (AMD EPYC).", "r²SCAN single point, with a search for lower electronic states, in the DFT code (128 atoms): 162 s on 16 vCPUs (AMD EPYC).", "r²SCAN single point, with a search for lower electronic states, in the DFT code, 4 runs (128 to 316 atoms): 39 to 324 s each on one H200.", "PBEsol stresses of the perfect crystal, for its lattice, in the DFT code (2 atoms): 5 s on 16 vCPUs (AMD EPYC).", "PBEsol single point, with a search for lower electronic states, in the DFT code (128 atoms): 129 s on 16 vCPUs (Intel Xeon).", "PBEsol single point, with a search for lower electronic states, in the DFT code, 4 runs (128 to 316 atoms): 22 to 52 s each on one H100.", "RPBE stresses of the perfect crystal, for its lattice, in the DFT code (2 atoms): 5 s on 16 vCPUs (AMD EPYC).", "RPBE single point, with a search for lower electronic states, in the DFT code (128 atoms): 269 s on 16 vCPUs (Intel Xeon).", "RPBE single point, with a search for lower electronic states, in the DFT code, 4 runs (128 to 316 atoms): 21 to 58 s each on one H100.", "r²SCAN relaxation, 3 runs (316 atoms): 16 to 52 s each on one H200.", "r²SCAN relaxation, 9 runs (316 atoms): 213 to 720 s each on 16 vCPUs (AMD EPYC, Intel Xeon).", "r²SCAN single point, with a search for lower electronic states, in the DFT code, 12 runs (316 atoms): 78 to 113 s each on one H100.", "PBEsol single point, with a search for lower electronic states, in the DFT code, 2 runs (316 atoms): 38 to 41 s each on one H200.", "RPBE single point, with a search for lower electronic states, in the DFT code, 2 runs (316 atoms): 34 to 41 s each on one H200.", "r²SCAN relaxation, 6 runs (316 atoms): 49 to 79 s each on one H100."]}